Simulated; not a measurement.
{"formula": "SrCo2SbF8", "space_group": "P-1", "property": "relaxed structure and formation energy", "method": {"name": "r²SCAN+U (U = 2.3 eV on Co)", "program": "dft", "known_error": "On oxides and halides with a U in our tests, it missed measured formation enthalpies by 0.03 eV per atom and volumes by 1% on average. Its competing phases and elements may have used any of our builds. Put on one zero, their energies agreed within 0.13 meV per atom in nine of ten, but about one magnetic run in fifty ended in another state."}, "notes": ["A learned potential took the relaxation's first steps, and DFT finished it. No distortion of lower symmetry was looked for, except any that an order of spins or orbitals brings, so the crystal may be unstable against one.", "The values with spin–orbit coupling rest on a further run, with no atom moved and the spins started along c. All the others leave it out.", "The hull is built from a list of measured and predicted phases of these elements, in the same method. Most of those were relaxed by a learned potential and then loosely by DFT, which in a few left the potential's cell as it was.", "The energies of the metals with a U, and of O₂, F₂ and Cl₂, each have a shift that is fitted to measured formation enthalpies.", "In our tests on fluorides of Cr and Co, the method favoured the metal's higher valence by about 0.2 eV per metal atom, which bears on the energy above the hull.", "The states at the Fermi level are averaged over about 0.1 eV.", "A label such as F1 counts that element's sites, in the structure's order.", "The formation energy is relative to fcc Sr (ferromagnetic in r²SCAN, unlike the real metal; the moments lower that metal by about 8 meV per Sr atom), Co's fitted energy, rhombohedral Sb and F₂'s fitted energy.", "Our list of phases has no other structure of this formula, so none was compared.", "r²SCAN+U can choose the wrong magnetic order, or give one to a crystal that really has none."], "caution": "Some of these results are doubtful; see the notes after them.", "structure": {"cell": {"a": 4.02, "b": 5.385, "c": 7.757, "alpha": 83.99, "beta": 88.63, "gamma": 83.01}, "sites": [["Sr", "1a", 0, 0, 0], ["Co", "2i", 0.4627, 0.4656, 0.2243], ["Sb", "1b", 0, 0, 0.5], ["F", "2i", 0.0586, 0.7308, 0.7568], ["F", "2i", 0.0877, 0.752, 0.2844], ["F", "2i", 0.443, 0.2386, 0.4618], ["F", "2i", 0.4517, 0.2693, 0.9901]], "relaxed_in": "r²SCAN+U (U = 2.3 eV on Co)", "before_relaxation": {"source": "a calculated one from the Alexandria database", "space_group": "P-1", "cell": {"a": 4.092, "b": 5.472, "c": 7.851, "alpha": 83.41, "beta": 88.18, "gamma": 82.87}, "sites": [["Sr", "1a", 0, 0, 0], ["Co", "2i", 0.4572, 0.4634, 0.2231], ["Sb", "1b", 0, 0, 0.5], ["F", "2i", 0.0689, 0.7361, 0.7572], ["F", "2i", 0.1012, 0.7546, 0.2866], ["F", "2i", 0.4326, 0.2358, 0.4575], ["F", "2i", 0.4511, 0.2693, 0.9896]]}}, "values": {"formation_energy_eV_per_atom": -2.532, "energy_above_hull_meV_per_atom": 281, "band_gap_eV": 0.0, "states_at_fermi_level_per_eV_per_atom": 0.55, "unenhanced_sommerfeld_coefficient_mJ_per_K2_per_mol_of_atoms": 1.29, "density_g_per_cm3": 4.8, "volume_Å3_per_atom": 13.81, "magnetic_order": "ferromagnetic", "kind_of_order_is_decided_in_this_method": false, "net_moment_μB_per_formula_unit": 5.0, "formation_energy_with_spin_orbit_eV_per_atom": -2.527, "band_gap_with_spin_orbit_eV": 0.0, "states_at_fermi_level_with_spin_orbit_per_eV_per_atom": 0.55, "dimensions_of_bonding": 3, "is_polar": false, "nearest_neighbours_Å": {"Co–F": 2.08, "Sb–F": 2.24, "Sr–F": 2.45}, "neighbours": {"Sr": "8 F at 2.45 to 2.49 Å [SrF₈ cube]", "Co": "6 F at 2.08 to 2.45 Å [distorted CoF₆ trigonal prism]", "Sb": "8 F at 2.24 to 2.45 Å [SbF₈ cube]", "F1": "2 Co at 2.08 and 2.45 Å, 1 Sb at 2.34 Å and 1 Sr at 2.49 Å", "F2": "1 Co at 2.10 Å, 1 Sb at 2.24 Å and 1 Sr at 2.47 Å", "F3": "1 Co at 2.11 Å and 2 Sb at 2.32 and 2.45 Å", "F4": "2 Co at 2.13 and 2.20 Å (107° apart) and 2 Sr at 2.45 and 2.48 Å"}, "shortest_distances_of_other_pairs_Å": {"Co–Co": 3.47, "Sr–Co": 3.55, "Co–Sb": 3.65, "Sr–Sb": 3.88}, "lowest_mixture_of_other_formulas": [{"formula": "CoF2", "space_group": "P4_2/mnm", "share_of_atoms": 0.5, "formation_energy_eV_per_atom": -2.363, "structure_is_from": "the Materials Project"}, {"formula": "SrSbF5", "space_group": "Pbcm", "share_of_atoms": 0.389, "formation_energy_eV_per_atom": -3.283, "structure_is_from": "the Materials Project"}, {"formula": "SrF2", "space_group": "Fm-3m", "share_of_atoms": 0.083, "formation_energy_eV_per_atom": -4.254, "structure_is_from": "the Materials Project"}, {"formula": "Sb", "share_of_atoms": 0.028}], "energy_above_that_mixture_meV_per_atom": 281}, "notes_on_the_results": {"notes": ["Through its 8 F, Sr shares edges with 2 Sr, 6 Co and 2 Sb, and corners with 2 Co. Through its 6 F, Co shares edges with 3 Sr, 1 Co and 2 Sb, and corners with 1 Sr, 2 Co (Co–F–Co 125°) and 1 Sb. Through its 8 F, Sb shares edges with 2 Sr, 4 Co and 2 Sb, and corners with 2 Co.", "The magnetic order is undecided, since the lowest states are too close to rank with confidence.", "Occupations of the d shells' natural orbitals, out of 1 for each spin, with U = 2.3 eV on Co: Co, majority 1.00 × 4, 0.99 and minority 0.99 × 2, 0.50, 0.05, 0.03.", "The electrons with a U may settle in several states, and this is the lowest that a search found in this cell.", "Its Fermi level lies about 0.2 eV above a gap of about 1.9 eV, with 1 electron between them for every 12 atoms, and about 0.2 eV below a gap of about 0.4 eV, with 1 hole between them for every 12 atoms.", "The crystal comes out as a metal with its U, which suits insulators: a U favours moments, and an order of charges or orbitals that would open a gap can be missed."]}, "run_times": {"relaxation_and_ground_state": ["The learned potential PET-OMat, first guess at the structure, which DFT may not use (12 atoms): 11 s on 4 vCPUs (AMD EPYC).", "r²SCAN+U single point, 5 runs (12 atoms, spin-polarised): from 11 s (36 k-points, light settings) to 21 s (60 k-points) on 4 vCPUs (AMD EPYC), summing to 80 s.", "r²SCAN+U single point, 26 runs: from 11 s (12 atoms, 168 k-points, light settings) to 2.8 min (48 atoms, 180 k-points, spin-polarised) on 16 vCPUs (AMD EPYC), summing to 14 min.", "r²SCAN+U search for the lowest filling of the orbitals, 2 runs (12 atoms, 18 k-points, spin-polarised, light settings): 19 s to 2.0 min each on 4 vCPUs (AMD EPYC).", "r²SCAN+U relaxation (12 atoms, 240 k-points, spin-polarised, 7 steps): 60 s on 16 vCPUs (AMD EPYC).", "r²SCAN+U single point with band energies, 2 runs (12 atoms, 720 k-points, spin-polarised): 40 s (bands at 15 k-points) and 62 s (bands at 706 k-points) on 16 vCPUs (AMD EPYC).", "r²SCAN+U single point with density of states (12 atoms, 112 k-points, 896-point k-mesh for the density of states, spin-polarised): 22 s on 16 vCPUs (AMD EPYC).", "r²SCAN+U+SOC single point with density of states (12 atoms, 112 k-points, 896-point k-mesh for the density of states): 6.3 min on 16 vCPUs (AMD EPYC).", "Together these used 6.4 vCPU-hours."]}}